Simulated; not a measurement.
{"formula": "TiRh4In3", "space_group": "I4/mmm", "property": "surface energy and work function", "of": {"face": "(1 0 1)", "terminations": ["In, with Rh at 0.54 Å and Ti at 1.03 Å beneath it as cut", "Rh, with In at 0.49 Å beneath it as cut"]}, "method": {"name": "r²SCAN on a slab", "program": "dft", "known_error": "In our r²SCAN tests, work functions were 0.2 eV too low on average and up to 0.7 (37 faces of 16 crystals), and five elements' mean surface energies within 21% of measurement; compounds' are untested."}, "notes": ["The surface stress is rough: in our test on one face of a metal, it went from 0.8 to 1.9 N/m with the mesh and the thickness.", "The slab's two sides differ, so its energy and stress are their means, and any pair of numbers is in the order of the terminations.", "The slab is bare and stoichiometric. A learned potential (PET-OMat) chose its cut and starting positions, from which r²SCAN relaxed it, with its middle held. A reconstruction may have been missed, and no other thickness was tried."], "caution": "Some of these results are doubtful; see the notes after them.", "structure": {"cell": {"a": 4.309, "c": 13.783}, "sites": [["Ti", "2a", 0, 0, 0], ["Rh", "8g", 0, 0.5, 0.1195], ["In", "2b", 0, 0, 0.5], ["In", "4e", 0, 0, 0.2498]], "relaxed_in": "r²SCAN", "starting_structure": "a calculated one from the Alexandria database", "slab": {"atoms": 24, "thickness_A": 12.3, "surface_cell": {"a": 4.31, "b": 7.54, "gamma": 106.6}}}, "values": {"mean_surface_energy_J_per_m2": 1.72, "work_function_eV": [4.21, 4.46], "mean_tensile_surface_stress_averaged_over_directions_N_per_m": 2.4, "outer_atoms_move_out_from_slab_middle_A": [{"In": 0.5}, {"Rh": -0.4}]}, "ground_state": {"method": "r²SCAN", "program": "dft", "energy_above_hull_meV_per_atom": 1, "magnetic_order": "none"}, "notes_on_the_results": {"notes": ["Relaxing moves In atoms by up to 1.1 Å, so the values are of a face that has rearranged, and may no longer end as it was cut.", "The cut breaks 25.7 Rh–In (2.71 to 2.81 Å), 12.9 Rh–Rh (3.05 Å), 6.4 In–In (3.05 Å), 6.4 Ti–In (3.05 Å) and 6.4 Ti–Rh (2.71 Å) bonds per nm², for the two new faces together.", "Another cut of this face gives 1.72 J/m², as the mean of its two sides.", "Another cut of this face gives 1.78 J/m²."]}, "run_times": {"this_property": ["The learned potential PET-OMat, first guess at the structure, which DFT may not use (8 atoms): 11 s on 4 vCPUs (AMD EPYC).", "The learned potential PET-OMat, screening and relaxations of candidate slabs, 3 runs (at most 112 atoms): from 29 s (1 face) to 2.6 min (14 faces) on 16 vCPUs, summing to 3.7 min.", "r²SCAN relaxation in a fixed cell, 5 runs (cell with vacuum): from 31 s (16 atoms, 81 k-points, 5 steps) to 2.2 min (48 atoms, 25 k-points, 6 steps) on 16 vCPUs, summing to 6.8 min.", "r²SCAN single point, 7 runs: from 37 s (16 atoms, 832 k-points) to 2.7 min (40 atoms, 81 k-points, cell with vacuum) on 16 vCPUs, summing to 10 min.", "r²SCAN single point, 3 runs: from 36 s (16 atoms, 169 k-points, cell with vacuum) to 1.7 min (8 atoms, 1,664 k-points) on 4 vCPUs (Intel Xeon), summing to 3.2 min.", "Together these used 5.8 vCPU-hours.", "These runs were for 5 cuts of its faces together."]}}